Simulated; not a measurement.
{"formula": "BaMgSn", "space_group": "P6_3/mmc", "property": "Mössbauer parameters", "of": {"nucleus": "119Sn"}, "method": {"name": "r²SCAN", "program": "dft", "known_error": "In our tests its isomer shifts missed 27 measured ones by 0.12 mm/s on average, and its splittings were typically a quarter off, and too large for tin(II)."}, "notes": ["The parameters are for atoms at rest. Velocities are for the γ ray of 23.87 keV. The splitting has the sign of eQVzz, for the excited level's tabulated quadrupole moment Q of −132 mb (Stone, IAEA, INDC(NDS)-0833, 2021).", "The isomer shift is against CaSnO₃ or SnO₂, from the density at the nucleus by a straight line that is fitted to the measured shifts of 27 sites. How well it ranks similar crystals hasn't been tested.", "Spin–orbit coupling is left out, which can move the gradients at and beside Sn. In our tests it moved some heavy elements' by next to nothing, and Bi's in Bi₂Se₃ by over half."], "caution": "The crystal's structure or ground state is in some doubt; see the notes after the results.", "values": {"sites": {"Sn": {"isomer_shift_mm_per_s": 1.82, "quadrupole_splitting_mm_per_s": -0.02, "Vzz_1e21_V_per_m2": 0.22, "asymmetry": 0, "Vzz_axis": "along c"}}}, "structure": {"cell": {"a": 4.956, "c": 19.995}, "sites": [["Ba", "2a", 0, 0, 0], ["Ba", "2b", 0, 0, 0.25], ["Mg", "4f", "1/3", "2/3", 0.1222], ["Sn", "4f", "1/3", "2/3", 0.623]], "relaxed_in": "r²SCAN", "starting_structure": "a calculated one from the Alexandria database"}, "ground_state": {"method": "r²SCAN", "program": "dft", "energy_above_hull_meV_per_atom": 91, "magnetic_order": "none"}, "notes_on_the_results": {"notes": ["By Löwdin's projections, Sn's valence shell holds 1.52 s and 3.84 p electrons, of which the p orbital along the axis of Vzz holds 1.27 electrons, and the two across it 1.28 each on average. These counts move charge from anions to cations, so they compare only between sites with like neighbours, and to about 0.03 electron. In our tests an imbalance of under 0.2 electron followed the gradient poorly. In a few test crystals an s electron was worth about +3.6 mm/s of shift, and a p electron −0.4.", "The remaining notes are on the crystal's structure and ground state.", "The crystal lies 91 meV per atom above another structure of this formula, in space group P4/nmm.", "In r²SCAN, a gap as narrow as this crystal's is often half the real one, or less.", "Spin–orbit coupling takes the ground state's density of states at the Fermi level from 0.00 to 0.08 per eV per atom."]}, "run_times": {"this_property": ["r²SCAN single point with electric field gradients (12 atoms, 676 k-points): 13 s on 16 vCPUs (Intel Xeon).", "r²SCAN single point with electric field gradients (12 atoms, 300 k-points): 43 s on 4 vCPUs (Intel Xeon).", "r²SCAN single point (12 atoms, 300 k-points): 32 s on 4 vCPUs (Intel Xeon).", "Together these used 8.5 vCPU-minutes."]}}